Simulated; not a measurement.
{"formula": "La2Ni4InAl", "space_group": "P-3m1", "property": "plasma frequency and Fermi velocity", "method": {"name": "r²SCAN", "program": "The DFT code and BoltzTraP2 26.3.1", "known_error": "In our tests on 28 metals, its plasma frequencies missed the measured ones by 13% in the median and were mostly too high, most of all in the magnets Fe and FeSn, at 1.7 and 2.6 times the measured."}, "notes": ["BoltzTraP2 interpolated the bands from 2719 irreducible k-points. The sums over the Fermi surface are at 300 K, without spin–orbit coupling. The plasma frequency is Drude's, unscreened. All electrons are taken to have one mean free path λ, which isn't calculated. Correlations that make electrons heavier are left out."], "structure": {"cell": {"a": 4.333, "c": 9.516}, "sites": [["La", "2d", "1/3", "2/3", 0.2555], ["Ni", "2d", "1/3", "2/3", 0.5411], ["Ni", "2d", "1/3", "2/3", 0.954], ["In", "1a", 0, 0, 0], ["Al", "1b", 0, 0, 0.5]], "relaxed_in": "r²SCAN", "starting_structure": "a calculated one from the Open Quantum Materials Database"}, "values": {"plasma_frequency_eV": 4.33, "rms_fermi_velocity_1e5_m_per_s": 4.43, "resistivity_times_mean_free_path_1e-16_ohm_m2": 12.4, "lowest_plasma_frequency_eV": 3.3, "highest_plasma_frequency_eV": 4.76, "resistivity_times_mean_free_path_along_best_axis_1e-16_ohm_m2": 10.7, "resistivity_times_mean_free_path_along_worst_axis_1e-16_ohm_m2": 18.0}, "ground_state": {"method": "r²SCAN", "program": "dft", "energy_above_hull_meV_per_atom": 74, "magnetic_order": "none"}, "notes_on_the_results": {"notes": ["The plasma frequency is 4.76 eV in the ab plane and 3.30 along c, with a root mean square of 4.33. On their own k-mesh, these sums have 0.71 states per eV and atom at the Fermi level.", "The resistivity times λ is 10.7 × 10⁻¹⁶ Ω m² in the ab plane and 18.0 along c, with a harmonic mean of 12.4."]}, "run_times": {"this_property": ["r²SCAN single point with band energies (8 atoms, 324 k-points, bands at 60 k-points): 11 s on 4 vCPUs (AMD EPYC).", "r²SCAN single point with band energies, 9 runs (8 atoms, 324 k-points): from 10 s (bands at 165 k-points) to 22 s (bands at 1,360 k-points) on 16 vCPUs (AMD EPYC), summing to 2.2 min.", "BoltzTraP2, band interpolation and Boltzmann transport, 5 runs (8 atoms, 6 bands): from 4 s (60 irreducible k-points) to 56 s (2,719 irreducible k-points) on 4 vCPUs (Intel Xeon), summing to 84 s.", "Together these used 42 vCPU-minutes."]}}